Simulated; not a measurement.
{"formula": "Yb2Ti2O7", "space_group": "Fd-3m", "property": "relaxed structure and ground state", "method": {"name": "PBE0", "program": "dft", "in_general": "The crystal is relaxed with density functional theory in a plane-wave PAW code, using PBE0, a hybrid functional with a quarter of exact exchange, with spin. DFT starts from a learned potential's guess (PET-MAD or PET-OMat) where that lies near the starting structure, and from the starting structure too where the guess goes far. A few collinear magnetic orders are tried wherever a moment survives, and the relaxation keeps the starting symmetry unless such an order lowers it. All this is at 0 K, for perfectly ordered crystals, without zero-point energy, spin–orbit coupling, a Hubbard U or long-range dispersion forces. Here r²SCAN relaxes each crystal first and searches its magnetic orders. PBE0 then relaxes it again on a coarser k-mesh, and its energy is corrected to the usual mesh by the change that r²SCAN shows between the two. In HSE06, where we tested it, that leaves an error of about 2 meV per atom in an insulator, and up to 20 in a metal. Where both functionals give a crystal no moments and a gap of over 0.15 eV, and r²SCAN shows that the coarser mesh displaces its structure, that is corrected in the same way."}, "notes": ["Yb's 4f electrons are in the valence. Functionals often place such levels poorly, and we haven't tested PBE0 on them."], "structure": {"origin_choice": 2, "cell": {"a": 10.001}, "sites": [["Yb", "16c", 0, 0, 0], ["Ti", "16d", 0.5, 0.5, 0.5], ["O", "8a", 0.125, 0.125, 0.125], ["O", "48f", 0.4191, 0.125, 0.125]], "relaxed_in": "PBE0", "starting_structure": "a measured one from the Crystallography Open Database", "before_relaxation": {"space_group": "Fd-3m", "origin_choice": 2, "cell": {"a": 10.034}, "sites": [["Yb", "16c", 0, 0, 0], ["Ti", "16d", 0.5, 0.5, 0.5], ["O", "8a", 0.125, 0.125, 0.125], ["O", "48f", 0.419, 0.125, 0.125]]}}, "values": {"volume_Å3_per_atom": 11.37, "density_g_per_cm3": 7.36, "band_gap_eV": 4.96, "least_direct_gap_eV": 4.96, "magnetic_order": "ferromagnetic", "net_spin_moment_μB_per_formula_unit": 2.0, "largest_atomic_spin_moment_μB": 0.97}, "measured": ["Measured at 293 K: a = 10.034 Å (Uno et al., Journal of the Ceramic Society of Japan 126, 341, 2018; COD 1549366). The relaxed volume is 1.0% smaller. In the measured cell, the relaxed fractional coordinates put every atom within 0.01 Å of its measured place."], "notes_on_the_results": {"notes": ["Relaxed Yb₂Ti₂O₇: space group Fd-3m, 22 atoms in the primitive cell, 11.37 Å³ per atom, 7.36 g/cm³", "Neighbours: Yb has 8 O (2 at 2.17 and 6 at 2.45 Å, the nearest two 180° apart). Ti has 6 O at 1.94 Å [TiO₆ octahedron, angles 83 to 97°]. O1 has 4 Yb at 2.17 Å. O2 has 2 Ti at 1.94 Å (131° apart) and 2 Yb at 2.45 Å. The shortest Yb–Yb distance is 3.54 Å, Yb–Ti 3.54 Å and Ti–Ti 3.54 Å.", "Formation energy: −3.362 eV per atom, from fcc Yb (space group Fm-3m), ω-Ti (space group P6/mmm; PBE0 puts this form 12 meV per atom lower than hcp Ti) and O₂ molecules.", "Magnetism: ferromagnetic, with a net moment of 2.00 μB per formula unit (μ₀M = 0.186 T). The moments within atomic spheres, whose radii are about 0.4 of each atom's shortest bond and so grow with it, are Yb 0.97 μB. r²SCAN searched the magnetic orders from six collinear starts, and its best with opposed spins was then relaxed in PBE0 too. In PBE0 that lies 0.1 meV per Yb above parallel spins, which is too little to rank them. In r²SCAN itself, the best order with opposed spins lies 0.7 meV per Yb above parallel spins.", "r²SCAN had relaxed the crystal to 11.42 Å³ per atom.", "Band gap (PBE0): 4.96 eV, direct, at Γ. Both edges belong to the minority spin. On this structure r²SCAN's gap is 0.67 eV, and direct."]}, "run_times": {"this_calculation": ["r²SCAN single point, 9 runs: from 7 s (22 atoms, 4×4×4 k-mesh, light settings) to 4.7 min (44 atoms, 16 k-points, spin-polarised) on 4 vCPUs, summing to 11 min.", "r²SCAN single point, 5 runs (spin-polarised): from 28 s (44 atoms, 32 k-points, light settings) to 3.5 min (44 atoms, 108 k-points) on 16 vCPUs (AMD EPYC), summing to 7.1 min.", "r²SCAN relaxation (22 atoms, 4×4×4 k-mesh, spin-polarised, 6 steps): 52 s on 16 vCPUs (Intel Xeon).", "PBE0 single point, 3 runs (22 atoms, spin-polarised): from 3.0 min to 4.4 min (both of those: 32 k-points) on 16 vCPUs, summing to 11 min.", "PBE0 single point, 2 runs (44 atoms, 16 k-points, spin-polarised): 16 to 18 min each on 32 vCPUs (Intel Xeon).", "PBEsol+U single point, 2 runs (spin-polarised): 9 s (22 atoms, 2×2×2 k-mesh) and 48 s (44 atoms, 4 k-points) on 4 vCPUs (AMD EPYC).", "PBE0 relaxation (22 atoms, 32 k-points, spin-polarised, 4 steps): 7.6 min on 16 vCPUs (Intel Xeon).", "PBE0 relaxation (44 atoms, 16 k-points, spin-polarised, 4 steps): 33 min on 32 vCPUs (Intel Xeon).", "r²SCAN single point with band energies, 2 runs (22 atoms, 6×6×6 k-mesh, spin-polarised): 33 s (bands at 2 k-points) and 46 s (bands at 29 k-points) on 16 vCPUs (Intel Xeon).", "PBE0 single point with band energies (22 atoms, 3×3×3 k-mesh, bands at 1 k-point, spin-polarised): 4.4 min on 16 vCPUs (Intel Xeon).", "Together these used 45 vCPU-hours."]}}